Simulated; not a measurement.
{"formula": "AgPd4Te8", "space_group": "F-43m", "property": "plasma frequency and Fermi velocity", "method": {"name": "r²SCAN+rVV10", "program": "The DFT code and BoltzTraP2 26.3.1", "known_error": "In our tests on 28 metals, its plasma frequencies missed the measured ones by 13% in the median and were mostly too high, most of all in the magnets Fe and FeSn, at 1.7 and 2.6 times the measured."}, "notes": ["BoltzTraP2 interpolated the bands from 72 irreducible k-points. The sums over the Fermi surface are at 300 K, without spin–orbit coupling. The plasma frequency is Drude's, unscreened. All electrons are taken to have one mean free path λ, which isn't calculated. Correlations that make electrons heavier are left out."], "values": {"plasma_frequency_eV": 2.89, "rms_fermi_velocity_1e5_m_per_s": 4.03, "resistivity_times_mean_free_path_1e-16_ohm_m2": 24.6}, "structure": {"cell": {"a": 11.26}, "sites": [["Ag", "4a", 0, 0, 0], ["Pd", "16e", 0.3777, 0.3777, 0.3777], ["Te", "16e", 0.1384, 0.1384, 0.1384], ["Te", "16e", 0.6158, 0.6158, 0.6158]], "relaxed_in": "r²SCAN+rVV10", "starting_structure": "a calculated one from the Alexandria database"}, "ground_state": {"method": "r²SCAN+rVV10", "program": "dft", "energy_above_hull_meV_per_atom": 83, "magnetic_order": "none"}, "notes_on_the_results": {"notes": ["On their own k-mesh, these sums have 0.54 states per eV and atom at the Fermi level."]}, "run_times": {"this_property": ["r²SCAN+rVV10 single point with band energies (13 atoms, 5×5×5 k-mesh, bands at 16 k-points): 37 s on 4 vCPUs (Intel Xeon).", "r²SCAN+rVV10 single point with band energies, 4 runs (13 atoms, 5×5×5 k-mesh): from 20 s (bands at 35 k-points) to 1.9 min (bands at 320 k-points) on 16 vCPUs (Intel Xeon), summing to 3.8 min.", "BoltzTraP2, band interpolation and Boltzmann transport, 3 runs (13 atoms, 7 bands): from 3 s (16 irreducible k-points) to 3 s (72 irreducible k-points) on 4 vCPUs (AMD EPYC), summing to 9 s.", "Together these used 64 vCPU-minutes."]}}